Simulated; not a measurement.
{"material": "amorphous SiO₂/largely crystalline HfO₂ with an oxide layer of 75% Sr and 25% V", "family": "dipole layers between amorphous silica and largely crystalline hafnia", "design": {"dopant": "V", "codopant": "Sr", "share": 75}, "added_cations_1e14_per_cm2": {"Sr": 5.44, "V": 1.81}, "method": "Learned potentials made this structure. NEP89 quenched the two films, and PET-MAD relaxed them, and then, with every mass set to 25 u, melted the middle of the stack at 5000 K, held it at 3200 K for 4.5 ps, cooled it to 1400 K in 9 ps and then to 100 K, and relaxed it. r²SCAN at 500 eV (PAW, Γ point, dipole correction) then relaxed it for up to 12 steps, towards 0.12 eV/Å. Atoms tagged 0 stayed where the potentials put them, and those tagged 2 moved as one body. The undoped stacks' and crystalline oxides' values were calculated beforehand in the DFT code, with the same PAW files. A threshold shift is the vacuum step of a blank, which is the same stack with a layer of HfO₂, less this stack's.", "check_against_measurements": "This method missed its check: for six elements, differences between mean shifts were 0.32 V off, where 0.25 was allowed and predicting no change gives 0.44. That supports a large change's direction, and not its size. The other quantities are unchecked. Measured with Sr alone, in other stacks: the most negative of five caps of unknown dose (Kirsch et al., Applied Physics Letters, 2008), whose shifts were 0.25 to 0.6 V in size (Sivasubramani et al., VLSI Symposium 2007). No measured shift was compared for V.", "limits": "There is no silicon channel, gate metal or fixed charge, and the layer was put at the interface by hand. The potentials have no explicit long-range electrostatics. PET-MAD's energies favour large dipoles more than r²SCAN's do, so it probably exaggerates differences between layers. The slab's free faces can set its gap. The melt's height is fixed by an assumed volume for each oxide, which the added thickness mostly repeats.", "note": "This is one small glass. Its step scatters from glass to glass by 0.6 to 1.2 V, depending on the layer, so only the mean of many is a prediction. A state's shares are as the DFT code divides it among the atoms, and another division would give other shares.", "zero_of_the_shifts": "The blank only adds HfO₂ to HfO₂, which should shift nothing, yet its vacuum step lies 0.26 ± 0.05 V from that of the stack with no layer, for an unknown cause. So the zero of these shifts is unsure by about that much, and those from the blank were mostly more negative than the measured ones.", "threshold_shift_of_all_cells_V": {"mean": -0.966, "standard_error": 0.083, "cells": 128, "mean_from_the_stack_with_no_layer": -0.702}, "r2SCAN": {"vacuum_step_hafnia_less_silica_eV": -0.827, "slab_gap_eV": 2.654, "highest_filled_state_shares": {"O": 0.95, "Si": 0.05, "Hf": 0.0, "Sr": 0.01, "V": 0.0}, "lowest_empty_state_shares": {"O": 0.28, "Si": 0.0, "Hf": 0.04, "Sr": 0.01, "V": 0.68}, "threshold_shift_V": -0.189, "largest_force_left_eV_per_angstrom": 0.495, "dopants": {"Sr": {"effective_coordination_number": 5.64, "oxygen_bond_angstrom": 2.551, "share_of_its_oxygens_on_Si": 0.57, "share_of_its_oxygens_on_Hf": 0.37}, "V": {"effective_coordination_number": 3.76, "oxygen_bond_angstrom": 1.706, "share_of_its_oxygens_on_Si": 0.0, "share_of_its_oxygens_on_Hf": 0.62}}, "Si_O_Si_bridges": 44, "oxygens_on_one_Si": 8, "O_O_bonds": 0}, "structure_from_the_learned_potentials": {"cell_angstrom": [10.5, 10.5, 29.0], "elements": "O Si O O O Si Si Si Si O O Si O O O O Si O O O O O O Si O Si O O O O O Si O O O O Si O O Si O O Si O Si Si O O O Si Si Si Si O Si Si O Si O O O Si Si O O O O O O O O O O Hf O O O Hf Hf Hf O O O Hf O O O O Hf Hf Hf Hf O Hf Hf O O O O O Hf Hf O O O Hf Hf Hf O O O O O O O Hf O O O O O O O Hf O O Hf Hf Hf O O Hf O O O O Hf O O O O O O Hf O Sr Sr O O O Sr O O Sr Sr O O V Sr O V O O", "tags": "1001110111111100000110001101011101111010101110000101000111010000011100012222111221212111111121221122212122212222111211122112121221112211221122121111111111111111111", "positions_angstrom": [[4.296, 9.657, 11.878], [4.524, 10.298, 5.745], [1.972, 4.996, 6.291], [3.311, 0.152, 9.647], [4.343, 3.187, 10.194], [4.328, 2.325, 13.01], [3.104, 3.962, 6.861], [0.021, 4.629, 12.372], [5.658, 9.08, 11.151], [0.568, 8.131, 10.474], [10.302, 3.578, 13.684], [0.517, 9.08, 11.83], [3.325, 1.595, 11.909], [7.605, 4.227, 10.971], [4.598, 0.019, 7.383], [3.506, 0.895, 5.082], [0.924, 6.164, 6.756], [7.426, 4.479, 6.138], [9.435, 8.549, 8.455], [1.654, 4.634, 12.084], [6.938, 9.985, 11.431], [1.912, 10.171, 6.687], [0.801, 6.593, 8.326], [9.848, 1.529, 6.089], [1.56, 10.333, 11.472], [9.104, 3.984, 14.761], [3.828, 8.836, 5.521], [8.387, 1.621, 11.956], [4.62, 3.964, 6.194], [3.699, 3.805, 13.333], [4.981, 5.75, 10.166], [10.233, 7.401, 9.32], [3.237, 8.404, 8.04], [5.855, 2.559, 12.489], [8.946, 5.368, 15.509], [3.702, 6.285, 12.439], [3.127, 0.103, 11.285], [7.57, 10.186, 7.338], [1.484, 1.512, 16.888], [2.565, 8.672, 6.565], [0.993, 8.418, 13.151], [9.697, 3.078, 6.496], [6.907, 3.81, 12.403], [5.887, 7.603, 11.709], [5.157, 6.176, 11.726], [2.15, 1.126, 5.965], [9.974, 0.565, 7.402], [9.91, 5.659, 6.372], [6.497, 2.114, 6.725], [4.749, 4.398, 9.298], [7.138, 0.727, 6.155], [8.391, 0.234, 11.22], [8.919, 4.444, 6.844], [8.658, 4.427, 8.463], [4.135, 9.626, 8.668], [8.839, 4.774, 10.051], [5.35, 9.039, 9.542], [2.783, 5.168, 13.169], [6.092, 4.233, 8.34], [9.512, 9.75, 11.913], [2.488, 2.455, 6.861], [8.942, 10.105, 8.221], [6.124, 3.7, 6.797], [1.508, 7.546, 6.082], [8.492, 1.073, 5.31], [9.132, 6.377, 9.945], [8.697, 0.318, 9.627], [10.138, 4.061, 10.81], [3.309, 4.565, 8.326], [6.03, 0.002, 5.209], [0.724, 1.404, 5.232], [6.029, 5.18, 12.677], [3.673, 2.752, 22.1], [5.423, 3.869, 22.381], [0.176, 5.279, 21.9], [5.416, 5.24, 23.85], [3.369, 4.125, 18.272], [7.062, 0.26, 19.795], [7.235, 5.537, 19.776], [7.176, 1.286, 23.491], [7.174, 0.029, 21.909], [7.422, 1.81, 18.504], [1.922, 10.49, 23.863], [5.492, 2.936, 18.374], [7.17, 8.003, 22.092], [5.441, 9.381, 20.269], [1.861, 9.327, 20.107], [10.445, 9.808, 18.067], [2.078, 8.068, 18.464], [3.781, 0.32, 19.753], [0.173, 5.57, 19.734], [1.829, 2.819, 18.677], [3.661, 5.28, 21.9], [8.939, 3.177, 18.036], [8.927, 3.868, 22.384], [8.92, 5.242, 23.851], [10.21, 1.886, 19.014], [5.425, 4.131, 20.107], [8.928, 10.49, 23.861], [5.424, 10.49, 23.864], [5.421, 9.12, 22.391], [3.662, 5.481, 19.746], [3.67, 0.028, 21.907], [7.745, 3.67, 13.826], [0.176, 2.753, 22.102], [3.667, 6.531, 23.485], [1.924, 3.87, 22.388], [0.272, 0.225, 19.876], [0.175, 0.03, 21.903], [0.169, 8.004, 22.095], [5.427, 2.433, 23.911], [1.916, 7.683, 23.915], [8.938, 4.167, 20.148], [3.819, 9.418, 18.308], [5.362, 3.517, 16.529], [3.674, 1.283, 23.491], [7.272, 4.349, 18.131], [0.235, 7.174, 18.201], [7.208, 6.926, 18.245], [1.926, 2.432, 23.918], [5.421, 7.68, 23.913], [1.95, 6.619, 19.98], [2.011, 1.356, 20.044], [7.168, 6.533, 23.48], [5.411, 6.624, 20.01], [7.166, 5.279, 21.896], [5.45, 8.057, 18.558], [8.921, 9.121, 22.387], [0.175, 1.282, 23.491], [0.297, 4.237, 18.147], [5.432, 1.416, 20.033], [8.869, 8.176, 18.457], [7.177, 2.754, 22.097], [8.917, 7.683, 23.912], [7.089, 9.444, 18.331], [1.832, 4.089, 20.298], [1.919, 9.121, 22.388], [3.669, 8.004, 22.101], [5.619, 8.06, 16.444], [3.798, 1.654, 18.137], [1.92, 5.241, 23.862], [8.924, 2.433, 23.918], [8.953, 9.649, 20.179], [0.169, 6.535, 23.485], [4.158, 1.545, 14.387], [2.048, 2.977, 10.178], [4.301, 10.355, 15.983], [7.241, 7.95, 14.316], [2.196, 5.495, 14.6], [1.925, 9.145, 16.495], [8.416, 1.068, 14.218], [6.769, 10.362, 15.483], [8.716, 8.324, 16.452], [0.027, 7.131, 14.779], [6.548, 5.532, 15.814], [10.343, 10.442, 15.28], [8.97, 6.736, 19.995], [0.78, 10.441, 16.598], [3.117, 3.432, 15.718], [9.804, 5.944, 12.763], [7.128, 8.719, 15.726], [3.683, 6.887, 18.166], [9.059, 2.847, 15.984]]}, "structure_after_r2SCAN": {"cell_angstrom": [10.5, 10.5, 29.0], "elements": "O Si O O O Si Si Si Si O O Si O O O O Si O O O O O O Si O Si O O O O O Si O O O O Si O O Si O O Si O Si Si O O O Si Si Si Si O Si Si O Si O O O Si Si O O O O O O O O O O Hf O O O Hf Hf Hf O O O Hf O O O O Hf Hf Hf Hf O Hf Hf O O O O O Hf Hf O O O Hf Hf Hf O O O O O O O Hf O O O O O O O Hf O O Hf Hf Hf O O Hf O O O O Hf O O O O O O Hf O Sr Sr O O O Sr O O Sr Sr O O V Sr O V O O", "tags": "1001110111111100000110001101011101111010101110000101000111010000011100012222111221212111111121221122212122212222111211122112121221112211221122121111111111111111111", "positions_angstrom": [[4.262, 9.729, 11.822], [4.524, 10.298, 5.745], [1.972, 4.996, 6.291], [3.263, 0.165, 9.56], [4.349, 3.388, 10.306], [4.31, 2.275, 12.839], [3.104, 3.962, 6.861], [0.058, 4.731, 12.317], [5.677, 9.132, 11.138], [0.668, 8.037, 10.479], [10.311, 3.692, 13.592], [0.599, 8.987, 11.834], [3.27, 1.658, 11.698], [7.608, 4.199, 10.879], [4.598, 0.019, 7.383], [3.506, 0.895, 5.082], [0.924, 6.164, 6.756], [7.426, 4.479, 6.138], [9.435, 8.549, 8.455], [1.686, 4.663, 12.018], [6.986, 9.972, 11.389], [1.912, 10.171, 6.687], [0.801, 6.593, 8.326], [9.848, 1.529, 6.089], [1.541, 10.31, 11.427], [9.074, 3.961, 14.634], [3.828, 8.836, 5.521], [8.515, 1.47, 12.087], [4.62, 3.964, 6.194], [3.727, 3.756, 13.235], [4.969, 5.918, 10.038], [10.247, 7.413, 9.32], [3.237, 8.404, 8.04], [5.886, 2.505, 12.423], [8.887, 5.282, 15.498], [3.682, 6.312, 12.407], [3.07, 0.147, 11.17], [7.57, 10.186, 7.338], [1.197, 1.708, 16.525], [2.565, 8.672, 6.565], [1.284, 8.436, 13.153], [9.697, 3.078, 6.496], [6.856, 3.828, 12.27], [5.808, 7.664, 11.74], [5.104, 6.228, 11.629], [2.15, 1.126, 5.965], [9.974, 0.565, 7.402], [9.91, 5.659, 6.372], [6.497, 2.114, 6.725], [4.756, 4.491, 9.281], [7.138, 0.727, 6.155], [8.505, 0.127, 11.281], [8.919, 4.444, 6.844], [8.658, 4.427, 8.463], [4.135, 9.626, 8.668], [8.846, 4.813, 10.022], [5.351, 9.071, 9.543], [2.809, 5.135, 13.129], [6.092, 4.233, 8.34], [9.553, 9.508, 11.873], [2.488, 2.455, 6.861], [8.942, 10.105, 8.221], [6.124, 3.7, 6.797], [1.508, 7.546, 6.082], [8.492, 1.073, 5.31], [9.103, 6.415, 9.916], [8.776, 0.283, 9.666], [10.153, 4.139, 10.776], [3.309, 4.565, 8.326], [6.03, 0.002, 5.209], [0.724, 1.404, 5.232], [5.939, 5.152, 12.498], [3.448, 3.08, 21.643], [5.199, 4.197, 21.924], [-0.048, 5.607, 21.443], [5.192, 5.568, 23.393], [3.261, 4.434, 17.825], [6.836, 0.49, 19.334], [6.996, 5.884, 19.328], [6.951, 1.614, 23.034], [6.949, 0.357, 21.452], [7.293, 2.108, 18.229], [1.698, 10.818, 23.406], [5.291, 3.155, 18.075], [6.946, 8.331, 21.635], [5.203, 9.651, 19.792], [1.621, 9.64, 19.617], [10.095, 10.161, 17.571], [1.873, 8.372, 17.984], [3.504, 0.575, 19.278], [-0.049, 5.931, 19.277], [1.614, 3.119, 18.336], [3.437, 5.608, 21.443], [8.744, 3.514, 17.702], [8.702, 4.196, 21.927], [8.695, 5.571, 23.394], [10.034, 2.247, 18.648], [5.203, 4.454, 19.747], [8.704, 10.818, 23.404], [5.199, 10.819, 23.407], [5.196, 9.449, 21.934], [3.447, 5.788, 19.276], [3.446, 0.356, 21.45], [7.716, 3.771, 13.664], [-0.049, 3.081, 21.645], [3.442, 6.859, 23.028], [1.699, 4.198, 21.931], [0.032, 0.525, 19.409], [-0.05, 0.358, 21.446], [-0.055, 8.332, 21.638], [5.202, 2.761, 23.454], [1.691, 8.011, 23.458], [8.713, 4.522, 19.699], [3.562, 9.705, 17.795], [5.329, 3.301, 16.14], [3.45, 1.612, 23.034], [6.958, 4.609, 17.754], [-0.014, 7.489, 17.682], [7.002, 7.23, 17.749], [1.702, 2.761, 23.461], [5.197, 8.008, 23.456], [1.718, 6.947, 19.506], [1.749, 1.638, 19.686], [6.944, 6.861, 23.023], [5.188, 6.951, 19.492], [6.942, 5.607, 21.439], [5.191, 8.358, 18.018], [8.697, 9.449, 21.93], [-0.049, 1.61, 23.034], [0.103, 4.566, 17.762], [5.2, 1.656, 19.549], [8.62, 8.493, 17.944], [6.953, 3.082, 21.64], [8.692, 8.011, 23.455], [6.831, 9.758, 17.783], [1.662, 4.435, 19.858], [1.695, 9.449, 21.931], [3.444, 8.332, 21.644], [5.317, 8.004, 15.922], [3.44, 2.034, 17.862], [1.696, 5.569, 23.405], [8.7, 2.762, 23.461], [8.708, 9.926, 19.719], [-0.055, 6.863, 23.028], [4.096, 1.295, 14.08], [2.015, 3.098, 10.096], [3.648, 9.337, 14.39], [7.113, 7.206, 14.075], [2.242, 5.466, 14.555], [1.576, 9.304, 16.023], [7.655, 1.209, 14.296], [6.295, 9.755, 14.197], [8.441, 8.635, 15.89], [-0.067, 7.167, 14.754], [6.319, 5.376, 15.42], [10.066, 10.772, 14.782], [8.742, 7.087, 19.516], [0.485, 10.695, 16.103], [3.069, 3.089, 15.513], [9.893, 6.09, 12.664], [6.855, 8.441, 15.1], [3.433, 7.178, 17.687], [8.91, 2.785, 15.765]]}, "run_times": ["melt and quench of 2 cells with the learned potential PET-MAD, 64 runs (163 atoms): 2,560 to 5,248 s each on 4 vCPUs (AMD EPYC, Intel Xeon).", "r²SCAN relaxation, 128 runs (163 atoms): 107 to 1,574 s each on 16 vCPUs (AMD EPYC, Intel Xeon).", "HSE06 single point, 4 runs (163 atoms): 439 to 1,027 s each on 16 vCPUs (AMD EPYC, Intel Xeon)."]}